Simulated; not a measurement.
{"formula": "TlNpH2F8", "space_group": "P-1", "property": "refractive index and optical absorption", "method": {"name": "r²SCAN+rVV10 by independent particles, moved to HSE06's gap, without excitons, local fields, phonons or spin–orbit coupling", "program": "dft", "known_error": "We have no test on magnets, and in our tests on 54 other crystals with direct gaps over 1.2 eV, it missed the refractive index measured below the gap by 3% on average."}, "notes": ["Spin–orbit coupling, which is left out, splits a partly filled f shell, and may change the gap and this spectrum markedly.", "The onsets share the error of HSE06's gap. We have no test on such magnets, and in our tests on four magnetic dioxides of actinides HSE06 missed the measured gap by 0.3 eV on average.", "The remaining notes are on the crystal's structure and ground state.", "A partly filled 5f shell has several states in r²SCAN, and a calculation can end in one that is up to 0.1 eV per atom above the lowest, with another gap and another ranking of the magnetic orders.", "The ground state's moments on neptunium are the spins alone, without the orbital moments that spin–orbit coupling brings. The real moments on neptunium, and their order, may be quite different, or they may vanish.", "r²SCAN puts the filled 5f levels of neptunium too high and the empty ones too low, so the real gap may be much wider than r²SCAN's, as it was by 1.5 to 2 eV in our tests of three dioxides.", "With spin–orbit coupling a gap in r²SCAN+rVV10 is usually too narrow, so it needn't be nearer the real one than the gap without.", "r²SCAN+rVV10 can choose the wrong magnetic order, or give one to a crystal that really has none."], "caution": "Some of these results are doubtful; see the notes after them.", "values": {"refractive_index_at_long_wavelengths": 1.59, "electronic_permittivity": 2.53, "refractive_index_at_589_nm": 1.61, "refractive_index_at_589_nm_by_polarisation": {"at 38° from b": 1.56, "at 21° from a": 1.61, "at 20° from c": 1.65}, "birefringence_at_long_wavelengths": 0.082, "birefringence_at_589_nm": 0.089, "abbe_number": 44, "onset_of_direct_absorption_at_1_per_μm_eV": 4.45, "onset_above_band_gap_eV": 1.13, "onset_of_direct_absorption_at_10_per_μm_eV": 6.22, "direct_absorption_at_589_nm_per_μm": 0, "efficiency_of_an_ideal_solar_cell_0.5_μm_thick_by_direct_absorption_percent": 0.3}, "structure": {"cell": {"a": 4.786, "b": 4.749, "c": 8.264, "alpha": 99.02, "beta": 88.83, "gamma": 108.67}, "sites": [["Tl", "1a", 0, 0, 0], ["Np", "1b", 0, 0, 0.5], ["H", "2i", 0.4616, 0.658, 0.1888], ["F", "2i", 0.2413, 0.1972, 0.3172], ["F", "2i", 0.256, 0.7328, 0.5033], ["F", "2i", 0.2626, 0.2749, 0.7114], ["F", "2i", 0.3111, 0.6381, 0.1074]], "relaxed_in": "r²SCAN+rVV10", "starting_structure": "a calculated one from the Alexandria database"}, "ground_state": {"method": "r²SCAN+rVV10", "program": "dft", "energy_above_hull_meV_per_atom": 68, "magnetic_order": "ferromagnetic", "kind_of_order_is_decided_in_this_method": false}, "notes_on_the_results": {"notes": ["Every transition is moved up by 2.03 eV, which makes the least direct gap 3.37 eV, as in HSE06. The band gap in HSE06 is 3.33 eV, and without phonons nothing is absorbed between the two.", "The transition across r²SCAN+rVV10's least direct gap, at Γ, is forbidden or nearly so: its Kane energy 2|p|²/m is under 0.01 eV. No transition at that point up to 3.0 eV higher has a mean Kane energy of 1 eV.", "Direct absorption that is under 1 per μm, but can still matter in a thick piece, begins at the least direct gap of 3.37 eV.", "Some polarisation reaches 1 per μm at 3.80 eV, but from 4.02 to 4.30 eV none does, and only at 5.99 eV do they all. The first polarisation lies at 20° from c and the last at 32° from b, 84° apart. In between, the strongest absorption falls back to 0.00 per μm, at 4.11 eV.", "Up to 10 eV, the mean ε₂, smoothed by 0.1 eV, has peaks of 1.0 at 7.0 eV, 3.0 at 8.5 eV and 3.7 at 9.3 eV.", "The shift exceeds the gap that it corrects, so the strength of the absorption near the edge is uncertain. Where that absorption is strong, the index is uncertain too, even at long wavelengths. In a magnet one shift for all transitions is crude, and those within an ion's own shell, which colour many such crystals, are missing. Local fields would lower the index and the absorption most for light polarised perpendicular to its layers. In our tests on four layered semiconductors, that index less the one within the layers was 0.2 to 0.6 too high, so a large birefringence may be half the real one, and a small one many times too small or of the wrong sign. With Tl and Np, spin–orbit coupling could lower the edge by anything from almost nothing to about 1.2 eV, and no value from this spectrum is corrected for that. If p, d or f levels of Tl and Np form a band edge, spin–orbit coupling mixes them, which can brighten a weak or forbidden transition, though not one that parity forbids, and can shrink the spread between polarisations. r²SCAN+rVV10 misplaces the f levels of Np, so the transitions from or to them are unreliable.", "A weaker band lies below the main absorption, and the onset at 1 per μm may be either's.", "The remaining notes are on the crystal's structure and ground state.", "The magnetic order is undecided, since the lowest states are too close to rank with confidence."]}, "run_times": {"this_property": ["HSE06 single point with band energies, 2 runs (12 atoms, 50 k-points, bands at 6 k-points, spin-polarised): 3.2 to 3.7 min each on 16 vCPUs.", "PBEsol+U single point, 2 runs (12 atoms, 18 k-points, spin-polarised): 5 to 12 s each on 4 vCPUs (AMD EPYC).", "PBEsol+U search for the lowest filling of the orbitals (12 atoms, 18 k-points, spin-polarised, light settings): 17 s on 4 vCPUs (AMD EPYC).", "r²SCAN+rVV10 single point with independent-particle optics, 2 runs (12 atoms, 224 k-points, spin-polarised): 93 s (1 k-point for the optics, 29 empty bands) and 7.6 min (50 empty bands, k·p interpolation between the k-points) on 16 vCPUs (Intel Xeon).", "Together these used 4.3 vCPU-hours."]}}